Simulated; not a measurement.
{"material": "amorphous ScYO₃ on 4H-SiC", "family": "amorphous insulators on GaN and silicon carbide", "design": {"channel": "4H-SiC", "host": "Y", "guest": "Sc", "share": 0.5, "nitrogen": 0}, "what": "one periodic stack of partly crystallised ScYO₃ and 4H-SiC(0001), with two interfaces", "formula": "Sc19Y19C120H24O69Si120", "method": "Quenched from the melt with the learned potential PET-MAD, and partly relaxed in r²SCAN with the channel's inner planes held. The barriers use this stack's line-up, HSE06 edges for the channel, and dielectric-dependent PBE0 edges for the vibrating glass. The channel is two mirrored halves, whose backs are capped with hydrogen and face each other across a gap.", "check_against_measurements": {"summary": "Barriers for holes were compared with 18 photoemission values from three groups, mostly of simple oxides on GaN. A change of insulator within one group's values was 0.63 eV off, against 1.03 eV for predicting no change, but among the metal oxides alone it was hardly better than predicting no change. Barriers for electrons failed the same check (1.6 eV off, no better than no change), and oxynitrides, the interface's own dipole and the other properties are unchecked.", "properties": {"barrier for holes": {"bar": "missed, with an error in a change of 0.63 eV, where 0.5 was allowed and predicting no change gives 1.03", "least_change_taken_as_resolved": "0.65 eV"}}, "failed": {"barrier for electrons": "an error in a change of 1.63 eV, against a bar of 0.50 and 1.60 for predicting no change"}}, "known_limit": "Against 12 measured cases on GaN and SiC, ten of this method's conduction edges were within about 0.8 eV, as often high as low. MgO's was about 3 eV too low, and that of an oxide of Al and Ti 1.5 eV too high. So a change in the barrier for electrons between insulators was no better than predicting none.", "caveats": ["By our own rule, a cell is partly crystallised if its cations' strongest Bragg peak is over half a perfect crystal's. Glassy ones have 0.15 to 0.4 of it, and some lie between.", "The hybrid's gaps of these glasses can miss those of real films by about 2 eV either way. Silica's is 9.9 eV against a measured 8.9 (Afanas'ev and Stesmans, 2000), and MgO's barriers on GaN are 2.3 eV for holes and 0.1 for electrons, against a measured 1.2 and 2.8 (Supardan and colleagues, 2019)."], "quench_ps": 13.8, "partly_crystallised": true, "strongest_bragg_peak_of_the_cations": 0.526, "barriers_ev": {"electrons": 0.365, "holes": 2.38}, "r2scan_gap_at_one_k_point_ev": 2.567, "largest_force_left_ev_angstrom": 0.065, "structure_from_learned_potential": {"lattice_angstrom": [[9.228, 5.328, 0.0], [-9.228, 5.328, 0.0], [0.0, 0.0, 44.383]], "sites_fractional": [["Si", 0.9969, 0.4968, 0.6183], ["Si", 0.1626, 0.8326, 0.6182], ["Si", 1.0, 1.0, 0.618], ["Si", 0.1678, 0.3388, 0.6175], ["Si", 0.3343, 0.677, 0.6177], ["Si", 0.3345, 0.1721, 0.618], ["Si", 0.4986, 0.506, 0.6188], ["Si", 0.6633, 0.8404, 0.6183], ["Si", 0.4984, 0.0065, 0.6167], ["Si", 0.6662, 0.336, 0.6182], ["Si", 0.8299, 0.6694, 0.6191], ["Si", 0.8345, 0.1679, 0.6166], ["C", 0.1633, 0.6666, 0.6039], ["C", 0.3292, 0.0023, 0.6036], ["C", 0.1666, 0.17, 0.604], ["C", 0.3335, 0.5064, 0.6042], ["C", 0.4996, 0.8395, 0.6027], ["C", 0.5008, 0.3387, 0.604], ["C", 0.6649, 0.6716, 0.6046], ["C", 0.8334, 0.0008, 0.6035], ["C", 0.6682, 0.1714, 0.6033], ["C", 0.8321, 0.5028, 0.6044], ["C", 0.9971, 0.8331, 0.6038], ["C", 0.0004, 0.3346, 0.6028], ["Si", 0.1659, 0.6665, 0.5611], ["Si", 0.3321, 0.0001, 0.561], ["Si", 0.1666, 0.1671, 0.5611], ["Si", 0.3335, 0.5012, 0.5611], ["Si", 0.5, 0.8342, 0.5606], ["Si", 0.5003, 0.3344, 0.5611], ["Si", 0.6664, 0.6675, 0.5614], ["Si", 0.8332, 0.9997, 0.5609], ["Si", 0.667, 0.1677, 0.5607], ["Si", 0.8331, 0.5006, 0.5613], ["Si", 0.9993, 0.833, 0.5611], ["Si", 0.0002, 0.3337, 0.5606], ["C", 0.1667, 0.5, 0.5467], ["C", 0.3333, 0.8333, 0.5467], ["C", 0.1667, 1.0, 0.5467], ["C", 0.3333, 0.3333, 0.5467], ["C", 0.5, 0.6667, 0.5467], ["C", 0.5, 0.1667, 0.5467], ["C", 0.6667, 0.5, 0.5467], ["C", 0.8333, 0.8333, 0.5467], ["C", 0.6667, 1.0, 0.5467], ["C", 0.8333, 0.3333, 0.5467], ["C", 0.0, 0.6667, 0.5467], ["C", 0.0, 0.1667, 0.5467], ["Si", 0.1667, 0.5, 0.504], ["Si", 0.3333, 0.8333, 0.504], ["Si", 0.1667, 1.0, 0.504], ["Si", 0.3333, 0.3333, 0.504], ["Si", 0.5, 0.6667, 0.504], ["Si", 0.5, 0.1667, 0.504], ["Si", 0.6667, 0.5, 0.504], ["Si", 0.8333, 0.8333, 0.504], ["Si", 0.6667, 1.0, 0.504], ["Si", 0.8333, 0.3333, 0.504], ["Si", 0.0, 0.6667, 0.504], ["Si", 0.0, 0.1667, 0.504], ["C", 0.1667, 0.6667, 0.4898], ["C", 0.3333, 0.0, 0.4898], ["C", 0.1667, 0.1667, 0.4898], ["C", 0.3333, 0.5, 0.4898], ["C", 0.5, 0.8333, 0.4898], ["C", 0.5, 0.3333, 0.4898], ["C", 0.6667, 0.6667, 0.4898], ["C", 0.8333, 0.0, 0.4898], ["C", 0.6667, 0.1667, 0.4898], ["C", 0.8333, 0.5, 0.4898], ["C", 0.0, 0.8333, 0.4898], ["C", 0.0, 0.3333, 0.4898], ["Si", 0.1667, 0.6667, 0.4472], ["Si", 0.3333, 0.0, 0.4472], ["Si", 0.1667, 0.1667, 0.4472], ["Si", 0.3333, 0.5, 0.4472], ["Si", 0.5, 0.8333, 0.4472], ["Si", 0.5, 0.3333, 0.4472], ["Si", 0.6667, 0.6667, 0.4472], ["Si", 0.8333, 0.0, 0.4472], ["Si", 0.6667, 0.1667, 0.4472], ["Si", 0.8333, 0.5, 0.4472], ["Si", 0.0, 0.8333, 0.4472], ["Si", 0.0, 0.3333, 0.4472], ["C", 1.0, 0.5, 0.4332], ["C", 0.1667, 0.8333, 0.4332], ["C", 0.0, 0.0, 0.4332], ["C", 0.1667, 0.3333, 0.4332], ["C", 0.3333, 0.6667, 0.4332], ["C", 0.3333, 0.1667, 0.4332], ["C", 0.5, 0.5, 0.4332], ["C", 0.6667, 0.8333, 0.4332], ["C", 0.5, 1.0, 0.4332], ["C", 0.6667, 0.3333, 0.4332], ["C", 0.8333, 0.6667, 0.4332], ["C", 0.8333, 0.1667, 0.4332], ["Si", 1.0, 0.5, 0.3905], ["Si", 0.1667, 0.8333, 0.3905], ["Si", 0.0, 0.0, 0.3905], ["Si", 0.1667, 0.3333, 0.3905], ["Si", 0.3333, 0.6667, 0.3905], ["Si", 0.3333, 0.1667, 0.3905], ["Si", 0.5, 0.5, 0.3905], ["Si", 0.6667, 0.8333, 0.3905], ["Si", 0.5, 1.0, 0.3905], ["Si", 0.6667, 0.3333, 0.3905], ["Si", 0.8333, 0.6667, 0.3905], ["Si", 0.8333, 0.1667, 0.3905], ["C", 0.1667, 0.6667, 0.3763], ["C", 0.3333, 0.0, 0.3763], ["C", 0.1667, 0.1667, 0.3763], ["C", 0.3333, 0.5, 0.3763], ["C", 0.5, 0.8333, 0.3763], ["C", 0.5, 0.3333, 0.3763], ["C", 0.6667, 0.6667, 0.3763], ["C", 0.8333, 0.0, 0.3763], ["C", 0.6667, 0.1667, 0.3763], ["C", 0.8333, 0.5, 0.3763], ["C", 0.0, 0.8333, 0.3763], ["C", 0.0, 0.3333, 0.3763], ["H", 0.1667, 0.6667, 0.3522], ["H", 0.3333, 0.0, 0.3522], ["H", 0.1667, 0.1667, 0.3522], ["H", 0.3333, 0.5, 0.3522], ["H", 0.5, 0.8333, 0.3522], ["H", 0.5, 0.3333, 0.3522], ["H", 0.6667, 0.6667, 0.3522], ["H", 0.8333, 0.0, 0.3522], ["H", 0.6667, 0.1667, 0.3522], ["H", 0.8333, 0.5, 0.3522], ["H", 0.0, 0.8333, 0.3522], ["H", 0.0, 0.3333, 0.3522], ["Si", 0.0023, 0.5002, 0.0001], ["Si", 0.1679, 0.8292, 0.9997], ["Si", 0.9989, 0.9972, 0.0], ["Si", 0.1681, 0.336, 0.0005], ["Si", 0.3353, 0.6637, 0.9987], ["Si", 0.3258, 0.1613, 0.0002], ["Si", 0.5012, 0.4964, 0.9999], ["Si", 0.6664, 0.8303, 0.9977], ["Si", 0.4979, 0.0017, 0.9984], ["Si", 0.6626, 0.3309, 0.0008], ["Si", 0.834, 0.6642, 0.0005], ["Si", 0.8348, 0.1645, 0.998], ["C", 0.1693, 0.6648, 0.014], ["C", 0.3314, 0.9976, 0.0139], ["C", 0.1624, 0.1657, 0.0142], ["C", 0.336, 0.4996, 0.0141], ["C", 0.5002, 0.8335, 0.0123], ["C", 0.4957, 0.3289, 0.0144], ["C", 0.6668, 0.6648, 0.0136], ["C", 0.8323, 0.9977, 0.0129], ["C", 0.6679, 0.1653, 0.0132], ["C", 0.833, 0.4977, 0.0141], ["C", 0.0012, 0.8318, 0.0138], ["C", 0.9991, 0.3317, 0.0136], ["Si", 0.1676, 0.6666, 0.0566], ["Si", 0.3332, 0.9994, 0.0565], ["Si", 0.1657, 0.1665, 0.0568], ["Si", 0.334, 0.5002, 0.0567], ["Si", 0.5, 0.8335, 0.0558], ["Si", 0.4991, 0.3325, 0.0568], ["Si", 0.6665, 0.6666, 0.0564], ["Si", 0.8329, 0.9997, 0.0561], ["Si", 0.6671, 0.1662, 0.0562], ["Si", 0.8333, 0.4996, 0.0567], ["Si", 0.0004, 0.8333, 0.0567], ["Si", 0.9994, 0.3327, 0.0565], ["C", 0.1667, 0.5, 0.0708], ["C", 0.3333, 0.8333, 0.0708], ["C", 0.1667, 1.0, 0.0708], ["C", 0.3333, 0.3333, 0.0708], ["C", 0.5, 0.6667, 0.0708], ["C", 0.5, 0.1667, 0.0708], ["C", 0.6667, 0.5, 0.0708], ["C", 0.8333, 0.8333, 0.0708], ["C", 0.6667, 1.0, 0.0708], ["C", 0.8333, 0.3333, 0.0708], ["C", 0.0, 0.6667, 0.0708], ["C", 0.0, 0.1667, 0.0708], ["Si", 0.1667, 0.5, 0.1135], ["Si", 0.3333, 0.8333, 0.1135], ["Si", 0.1667, 1.0, 0.1135], ["Si", 0.3333, 0.3333, 0.1135], ["Si", 0.5, 0.6667, 0.1135], ["Si", 0.5, 0.1667, 0.1135], ["Si", 0.6667, 0.5, 0.1135], ["Si", 0.8333, 0.8333, 0.1135], ["Si", 0.6667, 1.0, 0.1135], ["Si", 0.8333, 0.3333, 0.1135], ["Si", 0.0, 0.6667, 0.1135], ["Si", 0.0, 0.1667, 0.1135], ["C", 0.1667, 0.6667, 0.1277], ["C", 0.3333, 0.0, 0.1277], ["C", 0.1667, 0.1667, 0.1277], ["C", 0.3333, 0.5, 0.1277], ["C", 0.5, 0.8333, 0.1277], ["C", 0.5, 0.3333, 0.1277], ["C", 0.6667, 0.6667, 0.1277], ["C", 0.8333, 0.0, 0.1277], ["C", 0.6667, 0.1667, 0.1277], ["C", 0.8333, 0.5, 0.1277], ["C", 0.0, 0.8333, 0.1277], ["C", 0.0, 0.3333, 0.1277], ["Si", 0.1667, 0.6667, 0.1702], ["Si", 0.3333, 0.0, 0.1702], ["Si", 0.1667, 0.1667, 0.1702], ["Si", 0.3333, 0.5, 0.1702], ["Si", 0.5, 0.8333, 0.1702], ["Si", 0.5, 0.3333, 0.1702], ["Si", 0.6667, 0.6667, 0.1702], ["Si", 0.8333, 0.0, 0.1702], ["Si", 0.6667, 0.1667, 0.1702], ["Si", 0.8333, 0.5, 0.1702], ["Si", 0.0, 0.8333, 0.1702], ["Si", 0.0, 0.3333, 0.1702], ["C", 1.0, 0.5, 0.1843], ["C", 0.1667, 0.8333, 0.1843], ["C", 0.0, 0.0, 0.1843], ["C", 0.1667, 0.3333, 0.1843], ["C", 0.3333, 0.6667, 0.1843], ["C", 0.3333, 0.1667, 0.1843], ["C", 0.5, 0.5, 0.1843], ["C", 0.6667, 0.8333, 0.1843], ["C", 0.5, 1.0, 0.1843], ["C", 0.6667, 0.3333, 0.1843], ["C", 0.8333, 0.6667, 0.1843], ["C", 0.8333, 0.1667, 0.1843], ["Si", 1.0, 0.5, 0.2269], ["Si", 0.1667, 0.8333, 0.2269], ["Si", 0.0, 0.0, 0.2269], ["Si", 0.1667, 0.3333, 0.2269], ["Si", 0.3333, 0.6667, 0.2269], ["Si", 0.3333, 0.1667, 0.2269], ["Si", 0.5, 0.5, 0.2269], ["Si", 0.6667, 0.8333, 0.2269], ["Si", 0.5, 1.0, 0.2269], ["Si", 0.6667, 0.3333, 0.2269], ["Si", 0.8333, 0.6667, 0.2269], ["Si", 0.8333, 0.1667, 0.2269], ["C", 0.1667, 0.6667, 0.2411], ["C", 0.3333, 0.0, 0.2411], ["C", 0.1667, 0.1667, 0.2411], ["C", 0.3333, 0.5, 0.2411], ["C", 0.5, 0.8333, 0.2411], ["C", 0.5, 0.3333, 0.2411], ["C", 0.6667, 0.6667, 0.2411], ["C", 0.8333, 0.0, 0.2411], ["C", 0.6667, 0.1667, 0.2411], ["C", 0.8333, 0.5, 0.2411], ["C", 0.0, 0.8333, 0.2411], ["C", 0.0, 0.3333, 0.2411], ["H", 0.1667, 0.6667, 0.2652], ["H", 0.3333, 0.0, 0.2652], ["H", 0.1667, 0.1667, 0.2652], ["H", 0.3333, 0.5, 0.2652], ["H", 0.5, 0.8333, 0.2652], ["H", 0.5, 0.3333, 0.2652], ["H", 0.6667, 0.6667, 0.2652], ["H", 0.8333, 0.0, 0.2652], ["H", 0.6667, 0.1667, 0.2652], ["H", 0.8333, 0.5, 0.2652], ["H", 0.0, 0.8333, 0.2652], ["H", 0.0, 0.3333, 0.2652], ["O", 0.1756, 0.3484, 0.9632], ["Sc", 0.5113, 0.3532, 0.6806], ["O", 0.3734, 0.8045, 0.8429], ["Y", 0.0828, 0.1791, 0.9317], ["O", 0.496, 0.5079, 0.6562], ["O", 0.6999, 0.6489, 0.7774], ["O", 0.2628, 0.4407, 0.7359], ["Sc", 0.0214, 0.1705, 0.6783], ["O", 0.5845, 0.2382, 0.7712], ["Y", 0.6133, 0.9546, 0.9295], ["O", 0.8238, 0.6702, 0.6565], ["O", 0.5134, 0.3478, 0.8387], ["O", 0.3515, 0.9176, 0.7127], ["O", 0.985, 0.1903, 0.889], ["Sc", 0.4876, 0.8844, 0.6836], ["O", 0.2361, 0.5092, 0.896], ["O", 0.6468, 0.0816, 0.7092], ["O", 0.3061, 0.2933, 0.9128], ["Sc", 0.3083, 0.8995, 0.8764], ["Y", 0.6788, 0.4462, 0.7508], ["O", 0.5063, 0.4936, 0.9625], ["O", 0.7998, 0.5961, 0.834], ["O", 0.1322, 0.5948, 0.7807], ["Sc", 0.4987, 0.0791, 0.74], ["O", 0.1599, 0.1238, 0.7741], ["O", 0.1512, 0.3663, 0.8348], ["Sc", 0.003, 0.8281, 0.9388], ["O", 0.1688, 0.3454, 0.655], ["O", 0.8464, 0.4284, 0.7805], ["Y", 0.4653, 0.2057, 0.9308], ["O", 0.9854, 0.4781, 0.6551], ["O", 0.0268, 0.7798, 0.7841], ["O", 0.1372, 0.6012, 0.7143], ["O", 0.0013, 0.9916, 0.9619], ["O", 0.8279, 0.2444, 0.8448], ["O", 0.4569, 0.5765, 0.8422], ["Y", 0.3228, 0.3415, 0.8634], ["Y", 0.3862, 0.176, 0.8025], ["Sc", 0.2775, 0.2618, 0.7417], ["O", 0.1488, 0.1521, 0.7077], ["O", 0.4958, 0.0162, 0.9616], ["Y", 0.2627, 0.5923, 0.8184], ["O", 0.3323, 0.6481, 0.9615], ["Sc", 0.7926, 0.0702, 0.7388], ["O", 0.2178, 0.1559, 0.834], ["O", 0.6392, 0.026, 0.7708], ["O", 0.3938, 0.8209, 0.9053], ["Sc", 0.075, 0.1803, 0.8083], ["Y", 0.0158, 0.4194, 0.7469], ["O", 0.9703, 0.4862, 0.9015], ["Y", 0.8972, 0.8691, 0.7752], ["Sc", 0.7447, 0.2191, 0.7963], ["O", 0.668, 0.8282, 0.961], ["Sc", 0.036, 0.3967, 0.8693], ["O", 0.4031, 0.1066, 0.8844], ["O", 0.6523, 0.3333, 0.9639], ["O", 0.846, 0.1694, 0.6534], ["O", 0.6643, 0.9095, 0.8797], ["Y", 0.177, 0.6541, 0.9284], ["O", 0.6534, 0.85, 0.6553], ["O", 0.0071, 0.0019, 0.6551], ["Sc", 0.8329, 0.0587, 0.8586], ["O", 0.4861, 0.7138, 0.7076], ["Y", 0.4893, 0.6148, 0.7519], ["O", 0.6862, 0.4431, 0.904], ["Y", 0.1825, 0.783, 0.7492], ["O", 0.6635, 0.3334, 0.6561], ["O", 0.0602, 0.5791, 0.8442], ["O", 0.8404, 0.6665, 0.9633], ["O", 0.825, 0.4321, 0.715], ["O", 0.0076, 0.504, 0.9633], ["Sc", 0.6005, 0.5415, 0.8181], ["O", 0.3528, 0.9659, 0.7762], ["O", 0.4316, 0.2178, 0.7184], ["O", 0.3454, 0.1855, 0.6551], ["O", 0.8505, 0.7573, 0.9075], ["O", 0.1596, 0.8143, 0.9626], ["Y", 0.6243, 0.246, 0.8653], ["O", 0.5509, 0.1075, 0.8243], ["Sc", 0.7861, 0.2701, 0.6844], ["Y", 0.2157, 0.0033, 0.6886], ["O", 0.3047, 0.1505, 0.964], ["O", 0.8422, 0.1657, 0.9602], ["O", 0.1498, 0.8244, 0.655], ["O", 0.6594, 0.1651, 0.9092], ["O", 0.8923, 0.9982, 0.8194], ["Y", 0.983, 0.6378, 0.686], ["O", 0.4369, 0.7217, 0.7859], ["O", 0.4493, 0.3981, 0.777], ["O", 0.4975, 0.0171, 0.6529], ["O", 0.0448, 0.8188, 0.7172], ["O", 0.3425, 0.6993, 0.6544], ["Y", 0.2711, 0.5342, 0.689], ["O", 0.9349, 0.2421, 0.7107], ["O", 0.5955, 0.5234, 0.7135], ["O", 0.5246, 0.6201, 0.9079], ["Sc", 0.678, 0.6038, 0.9299], ["Y", 0.8221, 0.3444, 0.9352], ["Sc", 0.9631, 0.5992, 0.8066], ["O", 0.923, 0.2123, 0.7743], ["Sc", 0.4759, 0.7217, 0.8759], ["O", 0.7924, 0.8876, 0.7319], ["Y", 0.902, 0.6247, 0.8779], ["Sc", 0.3536, 0.4925, 0.9336], ["O", 0.1185, 0.7989, 0.9001], ["Y", 0.6993, 0.7339, 0.6894], ["Sc", 0.477, 0.916, 0.8016]]}, "structure_after_r2scan": {"lattice_angstrom": [[9.228, 5.328, 0.0], [-9.228, 5.328, 0.0], [0.0, 0.0, 44.383]], "sites_fractional": [["Si", 0.9971, 0.4951, 0.618], ["Si", 0.1637, 0.832, 0.618], ["Si", 0.0004, 0.9985, 0.6178], ["Si", 0.1681, 0.3377, 0.6173], ["Si", 0.335, 0.6755, 0.6178], ["Si", 0.3352, 0.1711, 0.6178], ["Si", 0.4991, 0.5045, 0.6188], ["Si", 0.6646, 0.8392, 0.6181], ["Si", 0.4985, 0.0049, 0.6169], ["Si", 0.6676, 0.3347, 0.618], ["Si", 0.8317, 0.6681, 0.6189], ["Si", 0.8358, 0.1664, 0.6166], ["C", 0.1641, 0.6656, 0.6041], ["C", 0.3301, 0.0016, 0.6036], ["C", 0.1672, 0.1691, 0.6041], ["C", 0.3343, 0.5053, 0.6042], ["C", 0.5001, 0.8384, 0.6029], ["C", 0.5018, 0.3378, 0.6042], ["C", 0.6659, 0.6703, 0.6048], ["C", 0.8341, 0.9997, 0.6034], ["C", 0.6688, 0.1697, 0.6036], ["C", 0.8329, 0.5017, 0.6043], ["C", 0.9982, 0.8324, 0.6036], ["C", 0.0009, 0.3336, 0.6028], ["Si", 0.166, 0.6662, 0.5612], ["Si", 0.3322, 1.0, 0.561], ["Si", 0.1666, 0.1668, 0.5611], ["Si", 0.3336, 0.501, 0.5611], ["Si", 0.5, 0.8341, 0.5607], ["Si", 0.5005, 0.3343, 0.5611], ["Si", 0.6665, 0.6673, 0.5614], ["Si", 0.8334, 0.9995, 0.5608], ["Si", 0.6672, 0.1673, 0.5608], ["Si", 0.8332, 0.5004, 0.5612], ["Si", 0.9994, 0.8328, 0.561], ["Si", 0.0003, 0.3334, 0.5606], ["C", 0.1667, 0.5, 0.5467], ["C", 0.3333, 0.8333, 0.5467], ["C", 0.1667, 1.0, 0.5467], ["C", 0.3333, 0.3333, 0.5467], ["C", 0.5, 0.6667, 0.5467], ["C", 0.5, 0.1667, 0.5467], ["C", 0.6667, 0.5, 0.5467], ["C", 0.8333, 0.8333, 0.5467], ["C", 0.6667, 1.0, 0.5467], ["C", 0.8333, 0.3333, 0.5467], ["C", 0.0, 0.6667, 0.5467], ["C", 0.0, 0.1667, 0.5467], ["Si", 0.1667, 0.5, 0.504], ["Si", 0.3333, 0.8333, 0.504], ["Si", 0.1667, 1.0, 0.504], ["Si", 0.3333, 0.3333, 0.504], ["Si", 0.5, 0.6667, 0.504], ["Si", 0.5, 0.1667, 0.504], ["Si", 0.6667, 0.5, 0.504], ["Si", 0.8333, 0.8333, 0.504], ["Si", 0.6667, 1.0, 0.504], ["Si", 0.8333, 0.3333, 0.504], ["Si", 0.0, 0.6667, 0.504], ["Si", 0.0, 0.1667, 0.504], ["C", 0.1667, 0.6667, 0.4898], ["C", 0.3333, 0.0, 0.4898], ["C", 0.1667, 0.1667, 0.4898], ["C", 0.3333, 0.5, 0.4898], ["C", 0.5, 0.8333, 0.4898], ["C", 0.5, 0.3333, 0.4898], ["C", 0.6667, 0.6667, 0.4898], ["C", 0.8333, 0.0, 0.4898], ["C", 0.6667, 0.1667, 0.4898], ["C", 0.8333, 0.5, 0.4898], ["C", 0.0, 0.8333, 0.4898], ["C", 0.0, 0.3333, 0.4898], ["Si", 0.1667, 0.6667, 0.4472], ["Si", 0.3333, 0.0, 0.4472], ["Si", 0.1667, 0.1667, 0.4472], ["Si", 0.3333, 0.5, 0.4472], ["Si", 0.5, 0.8333, 0.4472], ["Si", 0.5, 0.3333, 0.4472], ["Si", 0.6667, 0.6667, 0.4472], ["Si", 0.8333, 0.0, 0.4472], ["Si", 0.6667, 0.1667, 0.4472], ["Si", 0.8333, 0.5, 0.4472], ["Si", 0.0, 0.8333, 0.4472], ["Si", 0.0, 0.3333, 0.4472], ["C", 1.0, 0.5, 0.4332], ["C", 0.1667, 0.8333, 0.4332], ["C", 0.0, 0.0, 0.4332], ["C", 0.1667, 0.3333, 0.4332], ["C", 0.3333, 0.6667, 0.4332], ["C", 0.3333, 0.1667, 0.4332], ["C", 0.5, 0.5, 0.4332], ["C", 0.6667, 0.8333, 0.4332], ["C", 0.5, 1.0, 0.4332], ["C", 0.6667, 0.3333, 0.4332], ["C", 0.8333, 0.6667, 0.4332], ["C", 0.8333, 0.1667, 0.4332], ["Si", 1.0, 0.5, 0.3905], ["Si", 0.1667, 0.8333, 0.3905], ["Si", 0.0, 0.0, 0.3905], ["Si", 0.1667, 0.3333, 0.3905], ["Si", 0.3333, 0.6667, 0.3905], ["Si", 0.3333, 0.1667, 0.3905], ["Si", 0.5, 0.5, 0.3905], ["Si", 0.6667, 0.8333, 0.3905], ["Si", 0.5, 1.0, 0.3905], ["Si", 0.6667, 0.3333, 0.3905], ["Si", 0.8333, 0.6667, 0.3905], ["Si", 0.8333, 0.1667, 0.3905], ["C", 0.1667, 0.6667, 0.3763], ["C", 0.3333, 0.0, 0.3763], ["C", 0.1667, 0.1667, 0.3763], ["C", 0.3333, 0.5, 0.3763], ["C", 0.5, 0.8333, 0.3763], ["C", 0.5, 0.3333, 0.3763], ["C", 0.6667, 0.6667, 0.3763], ["C", 0.8333, 0.0, 0.3763], ["C", 0.6667, 0.1667, 0.3763], ["C", 0.8333, 0.5, 0.3763], ["C", 0.0, 0.8333, 0.3763], ["C", 0.0, 0.3333, 0.3763], ["H", 0.1667, 0.6667, 0.3522], ["H", 0.3333, 0.0, 0.3522], ["H", 0.1667, 0.1667, 0.3522], ["H", 0.3333, 0.5, 0.3522], ["H", 0.5, 0.8333, 0.3522], ["H", 0.5, 0.3333, 0.3522], ["H", 0.6667, 0.6667, 0.3522], ["H", 0.8333, 0.0, 0.3522], ["H", 0.6667, 0.1667, 0.3522], ["H", 0.8333, 0.5, 0.3522], ["H", 0.0, 0.8333, 0.3522], ["H", 0.0, 0.3333, 0.3522], ["Si", 0.0025, 0.4997, 0.0001], ["Si", 0.1683, 0.8283, 0.9998], ["Si", 0.9988, 0.9961, 1.0], ["Si", 0.168, 0.3349, 0.0002], ["Si", 0.3357, 0.6629, 0.9989], ["Si", 0.3262, 0.1608, 0.9999], ["Si", 0.5021, 0.4962, 0.0001], ["Si", 0.6669, 0.8298, 0.9982], ["Si", 0.4983, 0.0008, 0.9984], ["Si", 0.6633, 0.3303, 0.0007], ["Si", 0.8333, 0.663, 0.0009], ["Si", 0.8338, 0.163, 0.9984], ["C", 0.1696, 0.6642, 0.0141], ["C", 0.3318, 0.9972, 0.0138], ["C", 0.163, 0.1651, 0.0139], ["C", 0.336, 0.4985, 0.014], ["C", 0.5004, 0.8329, 0.0124], ["C", 0.4962, 0.3281, 0.0142], ["C", 0.667, 0.6643, 0.0138], ["C", 0.8329, 0.9969, 0.0132], ["C", 0.6674, 0.1647, 0.0133], ["C", 0.8332, 0.4969, 0.0141], ["C", 0.0012, 0.8309, 0.0138], ["C", 0.9995, 0.3312, 0.0135], ["Si", 0.1676, 0.6664, 0.0566], ["Si", 0.3332, 0.9993, 0.0564], ["Si", 0.1657, 0.1664, 0.0566], ["Si", 0.3339, 0.4999, 0.0566], ["Si", 0.4999, 0.8334, 0.0558], ["Si", 0.499, 0.3322, 0.0567], ["Si", 0.6665, 0.6664, 0.0565], ["Si", 0.8331, 0.9996, 0.0562], ["Si", 0.6669, 0.166, 0.0562], ["Si", 0.8332, 0.4993, 0.0567], ["Si", 0.0003, 0.8331, 0.0566], ["Si", 0.9995, 0.3326, 0.0564], ["C", 0.1667, 0.5, 0.0708], ["C", 0.3333, 0.8333, 0.0708], ["C", 0.1667, 1.0, 0.0708], ["C", 0.3333, 0.3333, 0.0708], ["C", 0.5, 0.6667, 0.0708], ["C", 0.5, 0.1667, 0.0708], ["C", 0.6667, 0.5, 0.0708], ["C", 0.8333, 0.8333, 0.0708], ["C", 0.6667, 1.0, 0.0708], ["C", 0.8333, 0.3333, 0.0708], ["C", 0.0, 0.6667, 0.0708], ["C", 0.0, 0.1667, 0.0708], ["Si", 0.1667, 0.5, 0.1135], ["Si", 0.3333, 0.8333, 0.1135], ["Si", 0.1667, 1.0, 0.1135], ["Si", 0.3333, 0.3333, 0.1135], ["Si", 0.5, 0.6667, 0.1135], ["Si", 0.5, 0.1667, 0.1135], ["Si", 0.6667, 0.5, 0.1135], ["Si", 0.8333, 0.8333, 0.1135], ["Si", 0.6667, 1.0, 0.1135], ["Si", 0.8333, 0.3333, 0.1135], ["Si", 0.0, 0.6667, 0.1135], ["Si", 0.0, 0.1667, 0.1135], ["C", 0.1667, 0.6667, 0.1277], ["C", 0.3333, 0.0, 0.1277], ["C", 0.1667, 0.1667, 0.1277], ["C", 0.3333, 0.5, 0.1277], ["C", 0.5, 0.8333, 0.1277], ["C", 0.5, 0.3333, 0.1277], ["C", 0.6667, 0.6667, 0.1277], ["C", 0.8333, 0.0, 0.1277], ["C", 0.6667, 0.1667, 0.1277], ["C", 0.8333, 0.5, 0.1277], ["C", 0.0, 0.8333, 0.1277], ["C", 0.0, 0.3333, 0.1277], ["Si", 0.1667, 0.6667, 0.1702], ["Si", 0.3333, 0.0, 0.1702], ["Si", 0.1667, 0.1667, 0.1702], ["Si", 0.3333, 0.5, 0.1702], ["Si", 0.5, 0.8333, 0.1702], ["Si", 0.5, 0.3333, 0.1702], ["Si", 0.6667, 0.6667, 0.1702], ["Si", 0.8333, 0.0, 0.1702], ["Si", 0.6667, 0.1667, 0.1702], ["Si", 0.8333, 0.5, 0.1702], ["Si", 0.0, 0.8333, 0.1702], ["Si", 0.0, 0.3333, 0.1702], ["C", 1.0, 0.5, 0.1843], ["C", 0.1667, 0.8333, 0.1843], ["C", 0.0, 0.0, 0.1843], ["C", 0.1667, 0.3333, 0.1843], ["C", 0.3333, 0.6667, 0.1843], ["C", 0.3333, 0.1667, 0.1843], ["C", 0.5, 0.5, 0.1843], ["C", 0.6667, 0.8333, 0.1843], ["C", 0.5, 1.0, 0.1843], ["C", 0.6667, 0.3333, 0.1843], ["C", 0.8333, 0.6667, 0.1843], ["C", 0.8333, 0.1667, 0.1843], ["Si", 1.0, 0.5, 0.2269], ["Si", 0.1667, 0.8333, 0.2269], ["Si", 0.0, 0.0, 0.2269], ["Si", 0.1667, 0.3333, 0.2269], ["Si", 0.3333, 0.6667, 0.2269], ["Si", 0.3333, 0.1667, 0.2269], ["Si", 0.5, 0.5, 0.2269], ["Si", 0.6667, 0.8333, 0.2269], ["Si", 0.5, 1.0, 0.2269], ["Si", 0.6667, 0.3333, 0.2269], ["Si", 0.8333, 0.6667, 0.2269], ["Si", 0.8333, 0.1667, 0.2269], ["C", 0.1667, 0.6667, 0.2411], ["C", 0.3333, 0.0, 0.2411], ["C", 0.1667, 0.1667, 0.2411], ["C", 0.3333, 0.5, 0.2411], ["C", 0.5, 0.8333, 0.2411], ["C", 0.5, 0.3333, 0.2411], ["C", 0.6667, 0.6667, 0.2411], ["C", 0.8333, 0.0, 0.2411], ["C", 0.6667, 0.1667, 0.2411], ["C", 0.8333, 0.5, 0.2411], ["C", 0.0, 0.8333, 0.2411], ["C", 0.0, 0.3333, 0.2411], ["H", 0.1667, 0.6667, 0.2652], ["H", 0.3333, 0.0, 0.2652], ["H", 0.1667, 0.1667, 0.2652], ["H", 0.3333, 0.5, 0.2652], ["H", 0.5, 0.8333, 0.2652], ["H", 0.5, 0.3333, 0.2652], ["H", 0.6667, 0.6667, 0.2652], ["H", 0.8333, 0.0, 0.2652], ["H", 0.6667, 0.1667, 0.2652], ["H", 0.8333, 0.5, 0.2652], ["H", 0.0, 0.8333, 0.2652], ["H", 0.0, 0.3333, 0.2652], ["O", 0.1765, 0.3461, 0.9628], ["Sc", 0.5161, 0.3521, 0.6802], ["O", 0.3822, 0.8046, 0.8428], ["Y", 0.1005, 0.1761, 0.9317], ["O", 0.4964, 0.5059, 0.6565], ["O", 0.7107, 0.65, 0.7768], ["O", 0.2742, 0.4401, 0.7358], ["Sc", 0.0274, 0.1674, 0.678], ["O", 0.5957, 0.2382, 0.7709], ["Y", 0.6211, 0.9548, 0.9303], ["O", 0.8279, 0.6671, 0.6564], ["O", 0.5232, 0.3456, 0.8384], ["O", 0.3607, 0.916, 0.7129], ["O", 0.9965, 0.1877, 0.8894], ["Sc", 0.4968, 0.8839, 0.6831], ["O", 0.2426, 0.5083, 0.8962], ["O", 0.6571, 0.0831, 0.7089], ["O", 0.3207, 0.2965, 0.9125], ["Sc", 0.313, 0.8953, 0.8763], ["Y", 0.6904, 0.447, 0.7507], ["O", 0.5099, 0.4945, 0.9628], ["O", 0.8076, 0.5898, 0.8334], ["O", 0.1434, 0.5938, 0.7807], ["Sc", 0.5091, 0.0787, 0.7396], ["O", 0.1711, 0.1231, 0.7741], ["O", 0.1629, 0.3657, 0.8348], ["Sc", 0.0017, 0.8223, 0.9395], ["O", 0.1705, 0.3439, 0.6549], ["O", 0.8574, 0.4266, 0.7803], ["Y", 0.4702, 0.1968, 0.9313], ["O", 0.9826, 0.4736, 0.6549], ["O", 0.0351, 0.7765, 0.7836], ["O", 0.1471, 0.6003, 0.7138], ["O", 0.0023, 0.9887, 0.9618], ["O", 0.8384, 0.2418, 0.8448], ["O", 0.4678, 0.5765, 0.8424], ["Y", 0.3347, 0.3407, 0.8633], ["Y", 0.3975, 0.1758, 0.8021], ["Sc", 0.2864, 0.26, 0.7413], ["O", 0.1594, 0.1527, 0.7072], ["O", 0.4972, 0.0145, 0.9615], ["Y", 0.2729, 0.5918, 0.8186], ["O", 0.3342, 0.6471, 0.9617], ["Sc", 0.8031, 0.0717, 0.7382], ["O", 0.2285, 0.1546, 0.834], ["O", 0.6498, 0.0259, 0.7705], ["O", 0.4, 0.8199, 0.9054], ["Sc", 0.0858, 0.1795, 0.8084], ["Y", 0.0262, 0.4197, 0.7464], ["O", 0.9759, 0.4829, 0.9013], ["Y", 0.9089, 0.8691, 0.7743], ["Sc", 0.7562, 0.2178, 0.7963], ["O", 0.669, 0.8277, 0.9617], ["Sc", 0.0467, 0.3953, 0.8698], ["O", 0.4093, 0.1029, 0.8841], ["O", 0.6557, 0.3327, 0.9636], ["O", 0.8496, 0.1663, 0.6535], ["O", 0.6729, 0.9103, 0.8799], ["Y", 0.1805, 0.6531, 0.9289], ["O", 0.6562, 0.8483, 0.6552], ["O", 0.0062, 0.9977, 0.655], ["Sc", 0.8433, 0.0582, 0.859], ["O", 0.496, 0.7139, 0.7076], ["Y", 0.5002, 0.6146, 0.7516], ["O", 0.6932, 0.4398, 0.9033], ["Y", 0.1926, 0.7814, 0.7489], ["O", 0.6668, 0.3317, 0.6561], ["O", 0.0706, 0.5772, 0.8442], ["O", 0.8389, 0.6638, 0.9635], ["O", 0.8368, 0.4342, 0.7153], ["O", 0.0082, 0.5043, 0.9632], ["Sc", 0.6082, 0.5388, 0.8175], ["O", 0.3636, 0.9648, 0.7761], ["O", 0.4401, 0.2159, 0.7183], ["O", 0.3476, 0.1852, 0.655], ["O", 0.8527, 0.7502, 0.9074], ["O", 0.1609, 0.813, 0.9626], ["Y", 0.6323, 0.243, 0.8654], ["O", 0.5632, 0.1074, 0.8239], ["Sc", 0.7983, 0.2753, 0.6837], ["Y", 0.2274, 0.0027, 0.6882], ["O", 0.3054, 0.1506, 0.9634], ["O", 0.836, 0.1615, 0.9608], ["O", 0.1536, 0.8239, 0.6549], ["O", 0.665, 0.1624, 0.909], ["O", 0.9024, 0.9982, 0.8196], ["Y", 0.9925, 0.6392, 0.6855], ["O", 0.4491, 0.7208, 0.7862], ["O", 0.4606, 0.3986, 0.7775], ["O", 0.4952, 0.0138, 0.6532], ["O", 0.0548, 0.8191, 0.7174], ["O", 0.3446, 0.6965, 0.6547], ["Y", 0.2831, 0.5319, 0.6886], ["O", 0.9449, 0.2436, 0.7103], ["O", 0.605, 0.523, 0.7135], ["O", 0.5309, 0.6214, 0.9084], ["Sc", 0.68, 0.5954, 0.9297], ["Y", 0.8266, 0.3414, 0.9354], ["Sc", 0.9736, 0.5969, 0.8065], ["O", 0.9352, 0.2113, 0.774], ["Sc", 0.4852, 0.7232, 0.8762], ["O", 0.8047, 0.8905, 0.731], ["Y", 0.9083, 0.6219, 0.8778], ["Sc", 0.3591, 0.4934, 0.934], ["O", 0.1231, 0.7966, 0.9002], ["Y", 0.7085, 0.7347, 0.6888], ["Sc", 0.488, 0.9153, 0.8014]]}, "definitions": "The barrier for holes is the channel's valence edge less the insulator's, and that for electrons is the insulator's conduction edge less the channel's. By our own rule, the glass's valence edge passes over one filled level for every 20 anions, which in oxides usually puts it 0.2 to 0.7 eV under the highest, and with nitrogen can put it further. Its conduction edge passes over up to as many empty levels that are spread over fewer than ten atoms.", "run_times": ["r²SCAN and HSE06 on the channel's crystal (8 atoms): 8 s on 16 vCPUs (Intel Xeon).", "melt, quench and vibrations of the glass with PET-MAD, 6 runs (100 atoms): 1,968 to 2,043 s each on 4 vCPUs (AMD EPYC).", "r²SCAN relaxation of the glass in the DFT code, 6 runs (100 atoms): 74 to 296 s each on 16 vCPUs (AMD EPYC).", "levels of the glass in the DFT code, once with HSE06 and twice with dielectric-dependent PBE0, 6 runs (100 atoms): 212 to 437 s each on 16 vCPUs (AMD EPYC, Intel Xeon).", "melt and quench of the insulator on the channel with PET-MAD, 10 runs (275 atoms): 1,069 to 1,766 s each on 16 vCPUs (AMD EPYC).", "r²SCAN relaxation of the stack in the DFT code, 10 runs (371 atoms): 182 to 312 s each on 16 vCPUs (AMD EPYC, Intel Xeon)."]}